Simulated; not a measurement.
{"formula": "AgCu2ThCl8", "space_group": "P-1", "property": "relaxed structure and formation energy", "method": {"name": "r²SCAN+rVV10", "program": "our DFT code", "known_error": "On compounds with a large volume per atom in our tests, it missed measured formation enthalpies by 0.06 eV per atom and volumes by 1.7% on average. Its competing phases and elements may have used any of our builds. Put on one zero, their energies agreed within 0.13 meV per atom in nine of ten, but about one magnetic run in fifty ended in another state."}, "notes": ["The values with spin–orbit coupling rest on a further run, with no atom moved and the spins started along c. All the others leave it out. In our tests on ThN and ThTe, the coupling raised the formation energy by 0.01 eV per atom in our DFT code, but by 0.06 and 0.03 in VASP.", "The hull is built from a list of measured and predicted phases of these elements, in the same method. Most of those were relaxed by a learned potential and then loosely by DFT, which in a few left the potential's cell as it was.", "In our tests the cohesive energies of 22 transition metals missed by 0.4 eV per atom on average, and a compound carries its elements' errors in proportion.", "In our tests the cohesive energies of Th to Cm missed by up to 1 eV per atom.", "A label such as Cl1 counts that element's sites, in the structure's order.", "The formation energy is relative to fcc Ag, fcc Cu, fcc Th and Cl₂ molecules.", "Our list of phases has no other structure of this formula, so none was compared.", "r²SCAN binds monovalent Cu in halides too weakly against divalent Cu and the metal, by 0.3 to 0.5 eV for each Cu atom in our tests against measurement. So it makes the real CuCl, CuBr and CuI unstable, and halides with less Cu too stable.", "Thorium has no stable isotope, so this crystal is radioactive.", "Its gap is called direct or indirect in the zone of the magnetic cell, which is twice as large as the crystal's primitive cell and folds its bands.", "Without a U, the gap in r²SCAN+rVV10 of a compound with moments on an open d shell can be several times too narrow.", "r²SCAN+rVV10 can choose the wrong magnetic order, or give one to a crystal that really has none."], "caution": "Some of these results are doubtful; see the notes after them.", "values": {"formation_energy_eV_per_atom": -1.439, "energy_above_hull_meV_per_atom": 64, "cohesive_energy_eV_per_atom": 3.8, "band_gap_eV": 0.43, "gap_is_direct": true, "least_direct_gap_eV": 0.43, "density_g_per_cm3": 4.12, "volume_Å3_per_atom": 25.19, "magnetic_order": "antiferromagnetic", "kind_of_order_is_decided_in_this_method": true, "net_moment_μB_per_formula_unit": 0.0, "formation_energy_with_spin_orbit_eV_per_atom": -1.438, "band_gap_with_spin_orbit_eV": 0.43, "dimensions_of_bonding": 3, "is_polar": false, "nearest_neighbours_Å": {"Cu–Cl": 2.24, "Ag–Cl": 2.65, "Th–Cl": 2.66}, "neighbours": {"Ag": "6 Cl (2 at 2.65, 2 at 2.70 and 2 at 2.89 Å) [AgCl₆ octahedron, angles 84 to 96°]", "Cu": "4 Cl at 2.24 to 2.36 Å [CuCl₄, with angles of 98 to 131°]", "Th": "6 Cl (2 at 2.66, 2 at 2.69 and 2 at 2.74 Å) [ThCl₆ octahedron, angles 87 to 93°]", "Cl1": "1 Ag at 2.65 Å and 1 Th at 2.66 Å", "Cl2": "1 Cu at 2.36 Å, 1 Th at 2.74 Å and 1 Ag at 2.89 Å", "Cl3": "1 Cu at 2.28 Å and 1 Th at 2.69 Å", "Cl4": "2 Cu at 2.24 and 2.27 Å (82° apart) and 1 Ag at 2.70 Å"}, "shortest_distances_of_other_pairs_Å": {"Cu–Cu": 2.95}, "lowest_mixture_of_other_formulas": [{"formula": "ThCl4", "space_group": "I4_1/a", "share_of_atoms": 0.417, "formation_energy_eV_per_atom": -2.589, "structure_is_from": "the Materials Project"}, {"formula": "Cu3Cl4", "space_group": "I-42m", "share_of_atoms": 0.292, "formation_energy_eV_per_atom": -0.725, "structure_is_from": "OQMD"}, {"formula": "AgCl", "space_group": "Fm-3m", "share_of_atoms": 0.167, "formation_energy_eV_per_atom": -0.673, "structure_is_from": "the Materials Project"}, {"formula": "CuCl2", "space_group": "C2/m", "share_of_atoms": 0.125, "formation_energy_eV_per_atom": -0.804, "structure_is_from": "the Materials Project"}], "energy_above_that_mixture_meV_per_atom": 64}, "structure": {"cell": {"a": 6.215, "b": 6.68, "c": 8.033, "alpha": 72.15, "beta": 89.07, "gamma": 72.85}, "sites": [["Ag", "1a", 0, 0, 0], ["Cu", "2i", 0.4274, 0.3738, 0.1645], ["Th", "1b", 0, 0, 0.5], ["Cl", "2i", 0.089, 0.2335, 0.6907], ["Cl", "2i", 0.094, 0.2692, 0.1926], ["Cl", "2i", 0.4333, 0.7416, 0.5497], ["Cl", "2i", 0.43, 0.7295, 0.0653]], "relaxed_in": "r²SCAN+rVV10", "before_relaxation": {"source": "a calculated one from the Alexandria database", "space_group": "P-1", "cell": {"a": 6.696, "b": 6.871, "c": 8.002, "alpha": 74.11, "beta": 89.51, "gamma": 79.96}, "sites": [["Ag", "1a", 0, 0, 0], ["Cu", "2i", 0.4704, 0.3865, 0.1818], ["Th", "1b", 0, 0, 0.5], ["Cl", "2i", 0.1172, 0.2062, 0.7126], ["Cl", "2i", 0.1477, 0.2529, 0.2247], ["Cl", "2i", 0.3669, 0.7447, 0.5512], ["Cl", "2i", 0.3775, 0.7213, 0.0401]]}}, "notes_on_the_results": {"notes": ["DFT reaches this structure both by itself and after a learned potential has taken the relaxation's first steps. No distortion of lower symmetry was looked for, except any that an order of spins or orbitals brings, so the crystal may be unstable against one.", "The crystal's relaxation moved far from the starting structure.", "Through its 6 Cl, Ag shares edges with 2 Th, and corners with 6 Cu. Through its 4 Cl, Cu shares an edge with 1 Cu, and corners with 3 Ag and 2 Th. Through its 6 Cl, Th shares edges with 2 Ag, and corners with 4 Cu."]}, "run_times": {"relaxation_and_ground_state": ["The learned potential PET-MAD, first guess at the structure, which DFT may not use (12 atoms): 13 s on 4 vCPUs (AMD EPYC).", "Our DFT code, r²SCAN+rVV10 single point, 38 runs: from 7 s (12 atoms, 75 k-points, light settings) to 82 s (24 atoms, 72 k-points, spin-polarised) on 16 vCPUs, summing to 17 min.", "Our DFT code, r²SCAN+rVV10 relaxation, 5 runs (12 atoms, spin-polarised): from 16 s (36 k-points, 2 steps) to 68 s (72 k-points, 10 steps) on 16 vCPUs (Intel Xeon), summing to 2.8 min.", "Our DFT code, r²SCAN+rVV10 single point with band energies, 4 runs (24 atoms, spin-polarised): from 37 s (24 k-points, bands at 13 k-points) to 2.5 min (72 k-points, bands at 155 k-points) on 16 vCPUs, summing to 6.2 min.", "Our DFT code, r²SCAN+rVV10+SOC single point with band energies (24 atoms, 24 k-points, bands at 13 k-points): 94 s on 16 vCPUs (Intel Xeon).", "Together these used 7.4 vCPU-hours."]}}